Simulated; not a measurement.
{"formula": "Cs3KAg2As2", "space_group": "Pm", "property": "relaxed structure and formation energy", "method": {"name": "r²SCAN+rVV10", "program": "dft"}, "notes": ["The hull is built from a list of measured and predicted phases of these elements, in the same method. Most of those were relaxed by a learned potential and then loosely by DFT, which in a few left the potential's cell as it was.", "In our tests the cohesive energies of 22 transition metals missed by 0.4 eV per atom on average, and a compound carries its elements' errors in proportion.", "A label such as Cs1 counts that element's sites, in the structure's order.", "The formation energy is relative to bcc Cs, bcc K, fcc Ag and grey As.", "Our list of phases has no other structure of this formula, so none was compared.", "The gap in r²SCAN+rVV10 is typically 20 to 30% too narrow, by our tests."], "values": {"formation_energy_eV_per_atom": -0.479, "energy_above_hull_meV_per_atom": 14, "cohesive_energy_eV_per_atom": 2.44, "band_gap_eV": 1.25, "gap_is_direct": true, "least_direct_gap_eV": 1.25, "density_g_per_cm3": 4.88, "volume_Å3_per_atom": 34.16, "magnetic_order": "none", "dimensions_of_bonding": 3, "is_polar": true, "nearest_neighbours_Å": {"Ag–As": 2.53, "K–As": 3.59, "Cs–As": 3.6, "Cs–K": 3.63, "Cs–Cs": 3.73}, "neighbours": {"Cs1": "5 Cs at 3.73 to 4.62 Å, 4 As (1 at 3.74, 1 at 3.76 and 2 at 3.90 Å), 4 Ag (2 at 3.77 and 2 at 3.88 Å) and 2 K at 3.92 Å", "Cs2": "4 As (1 at 3.60, 1 at 3.61 and 2 at 3.62 Å), 5 Cs at 3.73 to 4.62 Å, 4 Ag (2 at 3.81 and 2 at 4.21 Å) and 2 K at 3.99 Å", "Cs3": "3 K (1 at 3.63, 1 at 4.20 and 1 at 4.65 Å), 4 Ag (2 at 3.76 and 2 at 3.85 Å), 4 As (1 at 3.80 and 3 at 3.82 Å) and 4 Cs (2 at 3.91 and 2 at 3.95 Å)", "K": "4 As (3 at 3.59 and 1 at 3.71 Å), 7 Cs at 3.63 to 4.65 Å and 4 Ag (2 at 3.68 and 2 at 4.40 Å)", "Ag": "2 As at 2.53 Å (176° apart), 2 Ag at 3.09 and 3.14 Å, 1 K at 3.68 Å and 5 Cs at 3.76 to 3.88 Å", "As1 and As2": "2 Ag at 2.53 Å (75 to 77° apart), 2 K at 3.59 to 3.71 Å and 6 Cs at 3.60 to 3.90 Å"}, "lowest_mixture_of_other_formulas": [{"formula": "Cs2AgAs", "space_group": "Cmcm", "share_of_atoms": 0.75, "formation_energy_eV_per_atom": -0.496, "structure_is_by_analogy": true}, {"formula": "K2AgAs", "space_group": "Cmcm", "share_of_atoms": 0.25, "formation_energy_eV_per_atom": -0.486, "structure_is_from": "the Materials Project"}], "energy_above_that_mixture_meV_per_atom": 14}, "structure": {"cell": {"a": 6.524, "b": 6.23, "c": 7.017, "beta": 106.62}, "sites": [["Cs", "1a", 0, 0, 0], ["Cs", "1a", 0.3591, 0, 0.6707], ["Cs", "1b", 0.0927, 0.5, 0.3605], ["K", "1b", 0.7442, 0.5, 0.6817], ["Ag", "2c", 0.5479, 0.2476, 0.1888], ["As", "1a", 0.7886, 0, 0.4426], ["As", "1b", 0.3296, 0.5, 0.9254]], "relaxed_in": "r²SCAN+rVV10", "before_relaxation": {"source": "a calculated one from the Open Quantum Materials Database", "space_group": "Pm", "cell": {"a": 6.835, "b": 6.488, "c": 6.889, "beta": 106.28}, "sites": [["Cs", "1a", 0, 0, 0], ["Cs", "1a", 0.3478, 0, 0.6608], ["Cs", "1b", 0.057, 0.5, 0.3691], ["K", "1b", 0.7069, 0.5, 0.699], ["Ag", "2c", 0.5323, 0.2499, 0.1903], ["As", "1a", 0.7729, 0, 0.4369], ["As", "1b", 0.307, 0.5, 0.9339]]}}, "notes_on_the_results": {"notes": ["DFT reaches this structure both by itself and after a learned potential has taken the relaxation's first steps. No distortion of lower symmetry was looked for, except any that an order of spins or orbitals brings, so the crystal may be unstable against one.", "No moments survive from a start with parallel spins.", "The band gap is direct, at Γ."], "on_the_method": {"known_error": "On compounds with a large volume per atom in our tests, it missed measured formation enthalpies by 0.06 eV per atom and volumes by 1.7% on average. Its competing phases and elements may have used any of our builds. Put on one zero, their energies agreed within 0.13 meV per atom in nine of ten, but about one magnetic run in fifty ended in another state."}}, "run_times": {"relaxation_and_ground_state": ["The learned potential PET-MAD, first guess at the structure, which DFT may not use (8 atoms): 12 s on 4 vCPUs (AMD EPYC).", "r²SCAN+rVV10 single point, 3 runs (8 atoms): from 33 s (150 k-points) to 39 s (36 k-points, spin-polarised) on 4 vCPUs (Intel Xeon), summing to 1.8 min.", "r²SCAN+rVV10 relaxation, 2 runs (8 atoms): 19 s (3×3×3 k-mesh, 5 steps) and 29 s (36 k-points, 6 steps) on 4 vCPUs (Intel Xeon).", "r²SCAN+rVV10 single point with band energies (8 atoms, 36 k-points, bands at 99 k-points): 8 s on 16 vCPUs (AMD EPYC).", "r²SCAN+rVV10 single point with band energies (8 atoms, 36 k-points, bands at 20 k-points): 20 s on 4 vCPUs (Intel Xeon).", "Together these used 15 vCPU-minutes."]}}